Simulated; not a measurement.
{"formula": "UOs3", "space_group": "Pm-3m", "property": "relaxed structure and formation energy", "method": {"name": "r²SCAN", "program": "dft", "known_error": "On compounds of Pa to Cm in our tests, with or without rVV10, it missed over 50 measured formation enthalpies by 0.07 to 0.08 eV per atom and 147 volumes by 2.2% on average. Its competing phases and elements may have used any of our builds. Put on one zero, their energies agreed within 0.13 meV per atom in nine of ten, but about one magnetic run in fifty ended in another state."}, "notes": ["A learned potential took the relaxation's first steps, and DFT finished it. No distortion of lower symmetry was looked for, except any that an order of spins or orbitals brings, so the crystal may be unstable against one.", "The values with spin–orbit coupling rest on a further run, with no atom moved. All the others leave it out. With Pa to Cm we haven't tested the coupling's effect on the formation energy against measurement, and it can differ much between functionals and between programs.", "The hull is built from a list of measured and predicted phases of these elements, in the same method. Most of those were relaxed by a learned potential and then loosely by DFT, which in a few left the potential's cell as it was.", "In our tests the cohesive energies of 22 transition metals missed by 0.4 eV per atom on average, and a compound carries its elements' errors in proportion.", "In our tests the cohesive energies of Th to Cm missed by up to 1 eV per atom.", "The states at the Fermi level are averaged over about 0.1 eV.", "The formation energy is relative to α-U and hcp Os.", "Our list of phases has no other structure of this formula, so none was compared.", "Uranium has no stable isotope, so this crystal is radioactive.", "DFT can miss strong correlation in the 5f bands of uranium, so the real states at the Fermi level may be quite different."], "structure": {"cell": {"a": 4.005}, "sites": [["U", "1a", 0, 0, 0], ["Os", "3c", 0, 0.5, 0.5]], "relaxed_in": "r²SCAN", "before_relaxation": {"source": "a calculated one from the Open Quantum Materials Database", "space_group": "Pm-3m", "cell": {"a": 4.029}, "sites": [["U", "1a", 0, 0, 0], ["Os", "3c", 0, 0.5, 0.5]]}}, "values": {"formation_energy_eV_per_atom": -0.172, "energy_above_hull_meV_per_atom": 0, "cohesive_energy_eV_per_atom": 7.63, "band_gap_eV": 0.0, "states_at_fermi_level_per_eV_per_atom": 0.68, "unenhanced_sommerfeld_coefficient_mJ_per_K2_per_mol_of_atoms": 1.6, "density_g_per_cm3": 20.9, "volume_Å3_per_atom": 16.06, "magnetic_order": "none", "formation_energy_with_spin_orbit_eV_per_atom": -0.236, "band_gap_with_spin_orbit_eV": 0.0, "states_at_fermi_level_with_spin_orbit_per_eV_per_atom": 0.67, "dimensions_of_bonding": 3, "is_polar": false, "nearest_neighbours_Å": {"U–Os": 2.83}, "neighbours": {"U": "12 Os at 2.83 Å [cuboctahedron]", "Os": "4 U at 2.83 Å and 8 Os at 2.83 Å [cuboctahedron]"}, "lowest_mixture_of_other_formulas": [{"formula": "UOs2", "space_group": "P6_3/mmc", "share_of_atoms": 0.75, "formation_energy_eV_per_atom": -0.155, "structure_is_from": "the Materials Project"}, {"formula": "Os", "share_of_atoms": 0.25}], "energy_above_that_mixture_meV_per_atom": -56}, "notes_on_the_results": {"notes": ["The relaxed crystal is itself among the listed phases, one built by analogy.", "No lower state came from starting with parallel or opposed spins."]}, "run_times": {"relaxation_and_ground_state": ["The learned potential PET-OMat, first guess at the structure, which DFT may not use (4 atoms): 5 s on 4 vCPUs (AMD EPYC).", "r²SCAN single point, 10 runs: from 3 s (4 atoms, 500 k-points, light settings) to 10 s (8 atoms, 432 k-points, spin-polarised, light settings) on 4 vCPUs (AMD EPYC), summing to 45 s.", "r²SCAN relaxation, 2 runs (4 atoms): 8 s (9×9×9 k-mesh, 5 steps) and 21 s (3,456 k-points, 4 steps) on 4 vCPUs (AMD EPYC).", "r²SCAN single point with band energies (4 atoms, 686 k-points, bands at 140 k-points): 4 s on 4 vCPUs (AMD EPYC).", "r²SCAN single point with density of states (4 atoms, 2,000 k-points): 14 s on 4 vCPUs (Intel Xeon).", "r²SCAN+SOC single point with density of states (4 atoms, 2,000 k-points): 11 s on 16 vCPUs (Intel Xeon).", "Together these used 9.4 vCPU-minutes."]}}